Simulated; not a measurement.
{"formula": "KAlP4O12", "space_group": "C2/m", "property": "lattice thermal conductivity", "of": {"temperature_K": 600}, "method": {"name": "the phonons' Boltzmann equation with three-phonon, four-phonon and isotope scattering, and wave-like tunnelling between branches, on forces from r²SCAN", "program": "The DFT code, and phono3py 4.13, with our own scripts for the force constants, the four-phonon rates and the isotopes' scattering", "known_error": "In our test of r²SCAN near 300 K on 7 crystals with such strongly damped phonons, it was typically a factor of 1.4 from the measured value, and mostly too low. Our first tests had four-phonon rates from the quartic constants alone. With this record's method, on r²SCAN's or r²SCAN+rVV10's forces from the DFT code, 68 crystals' conductivities near 300 K lay a median of 12% above their measured values, and missed them by a factor of 1.3 on average. Most of those have no molecular ion."}, "notes": ["The conductivity is a mean over directions, for the perfect lattice as it is at 0 K, whether or not that survives to this temperature.", "The force constants were fitted to the forces in 70 randomly displaced supercells, with Born charges found by perturbation theory with r²SCAN.", "The strongest bonds set the cubic forces' share, which says little of a loosely held atom.", "The carriers' medians are weighted by the heat that each mode carries, and that of the free path needn't be the product of the other two. These medians follow whichever modes still carry the heat, so more scattering can raise them.", "Branches are counted from the lowest at each wavevector.", "The phonons' mesh has 126 wavevectors, and a listed mode's share of the heat is that of all its equivalent wavevectors together. The modes nearest Γ also stand for the longer waves that the mesh misses, so their shares, and those of the lowest frequencies, depend on the mesh. The four-phonon rates are sampled at random, so the lifetime and share of a mode that is scattered mostly that way can be far off.", "Tunnelling between branches is in the conductivity, and is left out of the shares of the heat and of the medians.", "An element's sites are numbered in the order in which the structure lists them.", "Wavevectors q are in the reciprocal axes of the conventional cell.", "The remaining notes are on the crystal's structure and ground state.", "The gap in r²SCAN is typically 20 to 30% too narrow, by our tests."], "caution": "Some of these results are doubtful; see the notes after them.", "values": {"conductivity_W_per_m_K": 1.5, "conductivity_by_axis_W_per_m_K": {"a": 1.7, "b": 1.2, "c": 1.7}, "principal_conductivities_W_per_m_K": [1.2, 1.5, 2.0], "isotopically_pure_conductivity_W_per_m_K": 1.5, "conductivity_in_100_nm_grains_W_per_m_K": 1.5, "conductivity_by_axis_within_one_100_nm_grain_W_per_m_K": {"a": 1.7, "b": 1.1, "c": 1.6}, "frequency_below_which_heat_is_carried_in_100_nm_grains_cm-1": {"50%": 134, "90%": 721}, "percent_of_heat_by_the_lowest_three_branches_in_100_nm_grains": 32, "lattice_thermal_diffusivity_mm2_per_s": 0.63, "isochoric_heat_capacity_MJ_per_m3_K": 2.46, "heat_carriers": {"median_free_path_nm": 1.5, "median_speed_km_per_s": 2.1, "median_lifetime_ps": 0.7, "percent_of_heat_capacity_that_carries_half_the_heat": 4.8}, "frequency_below_which_heat_is_carried_cm-1": {"50%": 119, "90%": 628}, "percent_of_heat_by_frequency_cm-1": {"0 to 200": 59, "200 to 400": 20, "400 to 600": 11, "600 to 800": 1, "800 to 1000": 2, "1000 to 1200": 4, "over 1200": 4}, "percent_of_heat_by_branch": {"1": 13, "2": 13, "3": 8, "4": 5, "5": 3, "6": 2, "7 to 108": 55}, "modes_that_carry_the_most_heat": [{"branch": 2, "at": "q = (0, 0, 1/7)", "equivalent_wavevectors": 2, "frequency_cm-1": 35, "speed_km_per_s": 4.2, "lifetime_ps": 5.4, "percent_of_heat": 3.1}, {"branch": 3, "at": "q = (1/3, 0, 0)", "equivalent_wavevectors": 2, "frequency_cm-1": 47, "speed_km_per_s": 5.1, "lifetime_ps": 3.7, "percent_of_heat": 2.0}, {"branch": 2, "at": "q = (1/3, 0, 0)", "equivalent_wavevectors": 2, "frequency_cm-1": 23, "speed_km_per_s": 3.2, "lifetime_ps": 8.9, "percent_of_heat": 1.9}, {"branch": 3, "at": "q = (0, 0, 1/7)", "equivalent_wavevectors": 2, "frequency_cm-1": 54, "speed_km_per_s": 4.0, "lifetime_ps": 3.4, "percent_of_heat": 1.8}, {"branch": 2, "at": "q = (1/3, 0, −1/7)", "equivalent_wavevectors": 2, "frequency_cm-1": 36, "speed_km_per_s": 4.0, "lifetime_ps": 3.7, "percent_of_heat": 1.7}, {"branch": 2, "at": "q = (1/3, 1/3, 0)", "equivalent_wavevectors": 4, "frequency_cm-1": 48, "speed_km_per_s": 2.8, "lifetime_ps": 2.9, "percent_of_heat": 1.2}, {"branch": 1, "at": "q = (1/3, 1/3, −1/7)", "equivalent_wavevectors": 4, "frequency_cm-1": 39, "speed_km_per_s": 3.7, "lifetime_ps": 1.7, "percent_of_heat": 1.1}, {"branch": 1, "at": "q = (0, 0, 1/7)", "equivalent_wavevectors": 2, "frequency_cm-1": 32, "speed_km_per_s": 3.7, "lifetime_ps": 2.5, "percent_of_heat": 1.1}], "heat_capacity_weighted_anharmonic_linewidth_percent_of_frequency": 4.1, "cubic_forces_at_classical_thermal_displacements_percent_of_harmonic": 17, "four_phonon_percent_of_heat_carrying_phonons_scattering": 17, "tunnelling_percent_of_conductivity": 47}, "structure": {"cell": {"a": 16.679, "b": 12.236, "c": 5.076, "beta": 100.49}, "sites": [["K", "4i", 0.0914, 0, 0.749], ["Al", "4e", 0.25, 0.25, 0], ["P", "8j", 0.0779, 0.2237, 0.1644], ["P", "8j", 0.1907, 0.3787, 0.4703], ["O", "4g", 0, 0.2862, 0], ["O", "4i", 0.3393, 0, 0.6005], ["O", "8j", 0.0546, 0.1224, 0.2854], ["O", "8j", 0.1073, 0.3155, 0.3885], ["O", "8j", 0.1405, 0.2168, 0.9858], ["O", "8j", 0.2198, 0.37, 0.7644], ["O", "8j", 0.2498, 0.3459, 0.2949]], "relaxed_in": "r²SCAN", "starting_structure": "a measured one from the Crystallography Open Database"}, "ground_state": {"method": "r²SCAN", "program": "dft", "energy_above_hull_meV_per_atom": 0, "magnetic_order": "none"}, "notes_on_the_results": {"notes": ["The isotopes' scattering is by Tamura's formula, with each atom's density of modes from our own sum over 9,259 wavevectors, in place of phono3py's widths.", "The four-phonon rates are our own sum of the golden rule. Beside the quartic constants, their amplitude has the cubic ones in second order, which cancel much of the quartic term where stiff bonds swing.", "Resonances, which the three-phonon rates already count, are subtracted from the four-phonon ones, and a rate that then falls below zero is set to zero.", "The direction of the lowest principal value lies along b.", "The conductivity along a and b may not be converged, since the mesh of phonons has no more wavevectors along a and b than the coarser one that checks it.", "The conductivity would be 13% higher without four-phonon scattering, and unchanged in the relaxation-time approximation.", "Our own correction for the longest sound waves, which phono3py's mesh samples poorly, gives 5% of the conductivity.", "The grains' walls are taken to scatter every phonon. The conductivity in grains includes 0.73 W/(m K) of tunnelling, which was calculated again with the walls' scattering added to the modes' widths. The values by axis within one grain include tunnelling.", "Tunnelling isn't calculated again for the mean values without four-phonon scattering and with one isotope of each element, but is held at 0.73 W/(m K).", "By the fitted force constants, the lowest optical mode at Γ is 55 cm⁻¹, with 89% of its kinetic energy on O (25% on O3 and 17% on O1); and the lowest mode of the waves that double the cell, at the zone-boundary point q = (1, 0, 0), is 22 cm⁻¹, with 64% of its kinetic energy on O (23% on O4 and 13% on O3) and 30% on P (16% on P1 and 13% on P2). Under 40 cm⁻¹ the fit can be off by tens of cm⁻¹, and can hide a weak instability. A mode can be low because its atoms are heavy, so these shares needn't show which atom is held most loosely.", "At 600 K its phonons are strongly damped. Heat then also shifts their frequencies, which is left out, and can change the value by a third or more.", "In its harmonic spectrum, by frozen waves, a mode at Γ or on the zone's boundary is too soft, beside the calculation's noise, to be sure of its frequency or that it's real."]}, "run_times": {"this_property": ["Drawing of randomly displaced supercells: 5 s on 4 vCPUs (AMD EPYC).", "r²SCAN single point, 74 runs: from 7 s (144 atoms, 1 k-point) to 45 s (180 atoms, 3 k-points) on 16 vCPUs, summing to 22 min.", "r²SCAN DFPT permittivity and Born charges with their ground state (36 atoms, 24 k-points, further k-points of its own for the field's response): 21 s on 16 vCPUs (AMD EPYC).", "phono3py and our own script, phonon Boltzmann transport with three-phonon scattering and randomly sampled four-phonon processes, after a fit of force constants to given forces (36 atoms, 126 three-phonon q-points): 26 min on 16 vCPUs (AMD EPYC).", "Together these used 13 vCPU-hours."]}}